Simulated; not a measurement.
{"formula": "Ti5CuIn4", "space_group": "P4/mmm", "property": "a calculation that gave no result", "of": {"calculation": "the spins' linear response", "settings": {"transition": "Curie", "functional": "r2SCAN"}}, "method": {"name": "the spins' linear response, for the crystal as relaxed in r²SCAN", "program": "dft"}, "notes": ["The remaining notes are on the crystal's structure and ground state.", "r²SCAN can give a metal moments that are too large, or that the real one lacks, and can choose the wrong order."], "structure": {"cell": {"a": 2.958, "c": 20.709}, "sites": [["Ti", "1a", 0, 0, 0], ["Ti", "2g", 0, 0, 0.2079], ["Ti", "2g", 0, 0, 0.4192], ["Cu", "1d", 0.5, 0.5, 0.5], ["In", "2h", 0.5, 0.5, 0.1039], ["In", "2h", 0.5, 0.5, 0.3123]], "relaxed_in": "r²SCAN", "starting_structure": "a calculated one from the Alexandria database"}, "ground_state": {"method": "r²SCAN", "program": "dft", "energy_above_hull_meV_per_atom": 27, "magnetic_order": "ferrimagnetic"}, "notes_on_the_results": {"notes": ["The calculation in r²SCAN gave no ordering temperature. The response couldn't be completed, as happens where a moment dies on the finer mesh or the state is unstable, so there are no values."]}, "run_times": {"this_calculation": ["r²SCAN single point (10 atoms, 98 k-points, spin-polarised, light settings): 33 s on 4 vCPUs (AMD EPYC).", "r²SCAN single point with exchange couplings, stopped by an error (10 atoms, 867 k-points, spin-polarised): 7.1 min on 16 vCPUs (AMD EPYC).", "Together these used 1.9 vCPU-hours."]}}